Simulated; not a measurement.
{"formula": "NbNi2TeSe", "space_group": "Pnma", "property": "optical response and colour of a metal", "method": {"name": "r²SCAN+rVV10", "program": "dft", "known_error": "In our tests on 21 metals, its reflectance near 633 nm missed the measured one by 4 percentage points in the median, but by 19 to 28 in copper, TiN and AuAl₂, and in an earlier test by 38 in VN."}, "notes": ["The spectrum is that of independent particles, without local fields or spin–orbit coupling. The free electrons' damping isn't calculated, but taken as 0.1 eV. The transitions between bands are smeared by 0.1 eV, and their lifetimes, which would smooth peaks and dips, are left out.", "A reflectance is a flat surface's at normal incidence, and the colour is that of its mirror reflection in daylight. They and ε are means over polarisations. The film is free-standing and has that mean ε, and the sunlight is AM1.5G. The sphere is far smaller than the wavelength, and a value for a range is a mean over photon energy. The dip is the lowest clear local minimum from 390 to 750 nm, and its place is only rough.", "Local fields would change ε most for light polarised perpendicular to its layers.", "The lowest plasmon is taken as the first energy at which ε₁ rises through zero with an ε₂ under 2, or under 5 if that zero is sharp. The strongest peak of energy loss can lie far higher. Over 8 eV ε₁ often grazes zero, so the plasmon can be many eV wide, and another zero could have counted. Its energy hasn't been tested against measurement."], "values": {"unscreened_plasma_energy_of_free_electrons_eV": 2.65, "least_unscreened_plasma_energy_over_polarisations_eV": 0.63, "polarisation_of_plasmon_and_onset": "along b", "lowest_plasmon_eV": 18.96, "interband_onset_eV": null, "reflectance_percent": {"450 nm": 47, "550 nm": 45, "633 nm": 48, "650 nm": 49}, "permittivity_at_633_nm": {"ε1": 5.5, "ε2": 17}, "dip_in_reflectance": {"wavelength_nm": 520, "reflectance_percent": 43}, "interband_ε2": {"0.5 eV": 11, "0.75 eV": 16, "1 eV": 17, "1.25 eV": 25, "1.5 eV": 24, "2 eV": 17, "3 eV": 12, "5 eV": 6.7}, "colour_CIELAB": {"L*": 74, "a*": 4, "b*": 0, "C*": 4}, "sunlight_absorbed_by_an_opaque_piece_percent": 51, "daylight_through_a_10_nm_film_percent": 29, "width_of_hyperbolic_range_eV": 0.02, "absorption_of_a_small_sphere_in_water_um2_per_um3": {"400 to 700 nm": 13, "700 to 1350 nm": 3.9}, "mean_interband_ε2_from_800_to_2500_nm": 19}, "structure": {"cell": {"a": 6.388, "b": 3.555, "c": 16.305}, "sites": [["Ni", "4c", 0.1027, 0.25, 0.1801], ["Ni", "4c", 0.2154, 0.25, 0.3208], ["Nb", "4c", 0.0913, 0.25, 0.7203], ["Te", "4c", 0.0909, 0.25, 0.9004], ["Se", "4c", 0.409, 0.25, 0.0999]], "relaxed_in": "r²SCAN+rVV10", "starting_structure": "a guess, made by putting other elements into another crystal's structure, and relaxing or resizing it with learned potentials"}, "ground_state": {"method": "r²SCAN+rVV10", "program": "dft", "energy_above_hull_meV_per_atom": 8, "magnetic_order": "none"}, "notes_on_the_results": {"notes": ["The free electrons' plasma energy is 2.65 eV (3.1 along a, 3.3 along b and 0.6 along c). The plasmon is given for light polarised along b, where the crystal conducts best. That polarisation's ε₁ first rises through zero at 0.60 eV, but with an ε₂ of 17 that is too damped to count as a plasmon. The lowest zero that is sharp, or has little loss, is the plasmon at 18.96 eV.", "Up to 8 eV, the mean ε₂ of the transitions between bands has a local peak of 25 at 1.3 eV. For light polarised along b, the ε₂ of the transitions between bands is already over 1 at 0.3 eV, the lowest energy that is looked at, so no onset is given. A clear window, in which it stays under 1 just above the plasmon, is looked for only where the plasmon lies under 5 eV.", "At 633 nm, by axis, ε is 5.8 + 20i along a, −2.4 + 19i along b and 13 + 11i along c. Depending on the polarisation, it reflects 50% along a, 55% along b and 40% along c, a contrast of 15 points.", "The absorption of a small sphere of it in water has no strong, clear peak between 0.5 and 5 eV, but rises to 59 μm² per μm³ by 5 eV. The sphere's plasmon needs ε₁ near −3.5 and a small ε₂.", "From 3.19 eV to 8 eV, the highest that is looked at, ε₁ is negative for one polarisation and positive for another, and that is the widest of several such stretches. But to count as hyperbolic it has to be larger in size than ε₂ in both, and no such range is 0.05 eV wide. Within that stretch it comes nearest at 4.96 eV, where ε is −2.6 + 6.2i along a, 0.80 + 6.2i along b and 3.8 + 7.8i along c."]}, "run_times": {"this_property": ["r²SCAN+rVV10 single point with independent-particle optics (20 atoms, 160 k-points, 80-point k-mesh for the optics, 332 bands, k·p interpolation between the k-points): 2.2 min on 16 vCPUs (Intel Xeon)."]}}